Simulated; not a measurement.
{"title": "Sc dissolved in ZrN", "series": ["Guests in ZrN, on the Zr site", "Sc in conducting nitrides, on a metal's site"], "method": "Plane-wave PAW DFT in our DFT code, in a neutral periodic cell of the ideal crystal, of fixed size, at 0 K, with no zero-point energy or spin–orbit coupling. The learned potential PET-OMat-S 1.0 proposed starting structures, and gives none of the values. r²SCAN relaxed them with quicker settings: a 2×2×2 k-mesh, a smearing of 0.2 eV, coarser grids, larger cores for a host's late metals, and plane waves that fade out around 390 eV. r²SCAN's energies are single points at those structures, on a 6×6×6 mesh (interpolated from a coarser one) with that cutoff at 510 eV and a search for lower electronic and magnetic states, and are extrapolated from a smearing of 0.1 eV to none. PBEsol, RPBE and optB86b-vdW gave single points on the coarse mesh, with spin only where r²SCAN has moments and with those structures stretched to each one's own lattice, and take r²SCAN's correction for the mesh.", "definitions": "A solution energy is that of putting one guest atom in the crystal, and is positive where that costs energy. The guest comes from hexagonal close-packed Sc. A removed host atom goes to a reservoir at either of two limits. Each is where the host meets that pure element (hexagonal close-packed Zr; N₂ gas) or, if that comes first, where the other element's vacancies cost nothing. Each method has its own limits, which are named as in r²SCAN. These are outer bounds, which ignore antisites, the host's other compounds and any that the guest would form. A relaxation volume is by how much the defect would swell a free crystal, from the cell's pressure. The strain energy is roughly what that swelling would take off the solution energy, and hasn't been taken off. A route's highest saddle includes the making of any vacancy, and so is its activation energy in equilibrium, along its easiest direction. Routes and sites that aren't listed aren't compared, and may be lower.", "known_errors": "These solution energies haven't been checked against measurements. In compounds, activation energies were on average 51% off the measured ones, and 9 of 10 were too high. That misses our mark for the values. In tests, a final mesh 1.6 times as dense moved 9 solution energies by 0.03 eV on average (0.9% of their size, and 0.06 eV at most). Cells of twice the size moved 15 solution energies by 0.05 eV on average (1.4% of their size, and 0.19 eV at most). VASP in our DFT code's place moved 9 solution energies by 0.01 eV on average (0.3% of their size, and 0.03 eV at most).", "host": {"name": "ZrN", "structure": "rock salt", "space_group": "Fm-3m (225)", "r²SCAN lattice constants, Å": [4.586, 4.586, 4.586], "r²SCAN bulk modulus, GPa": 262, "supercell": "128 sites, at least 12.97 Å from their images", "formation energy, eV per atom": {"r²SCAN": -1.94, "PBEsol": -1.94, "RPBE": -1.54, "optB86b-vdW": -1.95}, "r²SCAN mean Bader charges, e": {"Zr": 1.98, "N": -1.98}, "r²SCAN chemical potentials, in eV from the pure elements'": {"Zr-rich (where N vacancies cost nothing)": {"Zr": -0.4, "N": -3.48}, "N-rich (where Zr vacancies cost nothing)": {"Zr": -2.62, "N": -1.26}}}, "sites": {"on the Zr site": {"solution energy, eV": {"against pure Zr": {"r²SCAN": -0.72, "PBEsol": -0.5, "RPBE": -0.54, "optB86b-vdW": -0.58}, "Zr-rich (where N vacancies cost nothing)": {"r²SCAN": -1.13, "PBEsol": -0.97, "RPBE": -1.0, "optB86b-vdW": -0.98}, "N-rich (where Zr vacancies cost nothing)": {"r²SCAN": -3.34, "PBEsol": -3.94, "RPBE": -2.97, "optB86b-vdW": -3.79}}, "agreement": "r²SCAN, PBEsol, RPBE and optB86b-vdW put its value against pure Zr from -0.72 to -0.50 eV, a spread of 31% of r²SCAN's value.", "in r²SCAN": {"guest's nearest atoms' distances, Å": {"N": [2.27, 2.27, 2.27, 2.27, 2.27, 2.27]}, "guest's Bader charge, e": 1.77, "guest's Bader volume, Å³": 8.9, "guest's moment, μB": 0.0, "relaxation volume, Å³": -1.4, "those distances in the perfect crystal, Å": {"N": [2.29, 2.29, 2.29, 2.29, 2.29, 2.29]}, "guest's distance from the site, Å": 0.0, "largest move of a host atom, Å": 0.02, "strain energy of the fixed cell, eV": 0.0, "atoms around the guest (x y z from it, Å)": "N 0.00 0.00 2.27; N 0.00 0.00 -2.27; N -2.27 0.00 0.00; N 2.27 0.00 0.00; N 0.00 -2.27 0.00; N 0.00 2.27 0.00; Zr -2.29 2.29 0.00; Zr 2.29 0.00 -2.29; Zr 0.00 2.29 -2.29; Zr 2.29 -2.29 0.00; Zr -2.29 0.00 2.29; Zr 0.00 -2.29 2.29; Zr 2.29 2.29 0.00; Zr -2.29 -2.29 0.00; Zr -2.29 0.00 -2.29; Zr 2.29 0.00 2.29; Zr 0.00 -2.29 -2.29; Zr 0.00 2.29 2.29"}}}, "compared": {"Zr-rich (where N vacancies cost nothing)": {"each route's highest saddle over the guest on its lowest site, eV": {"by Zr vacancies": {"r²SCAN": 6.64, "PBEsol": 7.52, "RPBE": 6.1, "optB86b-vdW": 7.27}}}, "N-rich (where Zr vacancies cost nothing)": {"each route's highest saddle over the guest on its lowest site, or in a pair with a vacancy where that lies lower, eV": {"by Zr vacancies": {"r²SCAN": 4.43, "PBEsol": 4.56, "RPBE": 4.13, "optB86b-vdW": 4.46}}, "such a pair's depth under the lowest site, with its vacancy paid for and with no clusters, eV": {"on Zr sites": {"r²SCAN": 0.01, "PBEsol": 0.01, "RPBE": 0.01, "optB86b-vdW": 0.01}}}}, "run_times": ["r²SCAN relaxation of the perfect supercell, in our DFT code (128 atoms): 57 s on 16 vCPUs (AMD EPYC).", "r²SCAN single points at the full cutoff, on the fine mesh with a search for lower electronic states, and on the coarse mesh, in our DFT code (128 atoms): 1,172 s on 16 vCPUs (Intel Xeon).", "single points in PBEsol, RPBE, optB86b-vdW, in our DFT code (128 atoms): 121 s on 8 vCPUs (AMD EPYC).", "relaxations of a reference crystal or molecule in each functional, in our DFT code, 8 runs (2 atoms): 6 to 20 s each on 8 vCPUs (AMD EPYC).", "a search for single sites' forms with the learned potential PET-OMat-S 1.0, which only proposes structures (128 atoms): 58 s on 4 vCPUs (AMD EPYC).", "r²SCAN relaxations of one site, in our DFT code (128 atoms): 79 s on 8 vCPUs (Intel Xeon 6975P-C).", "r²SCAN single points at the full cutoff, on the fine mesh with a search for lower electronic states, and on the coarse mesh, in our DFT code (128 atoms): 39 s on one H100.", "single points in PBEsol, RPBE, optB86b-vdW, in our DFT code (128 atoms): 10 s on one H100."]}